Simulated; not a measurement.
{"material": "amorphous Ta₀.₉Al₀.₁O₂.₄ on GaAs", "family": "amorphous insulators on silicon, germanium and other cubic channels", "design": {"channel": "GaAs", "host": "Ta", "guest": "Al", "share": 0.1, "nitrogen": 0}, "what": "one periodic stack of amorphous Ta₀.₉Al₀.₁O₂.₄ and GaAs(001), with two interfaces", "formula": "Al4Ga48Ta34As40O103", "method": "A stack is periodic, with two abrupt interfaces on GaAs(001), and has no native oxide, interlayer, hydrogen or fixed charge. Both of the channel's faces end in Ga. The insulator has just enough extra anions to take the electrons of the faces' cut bonds. The insulator was melted and quenched between the faces by the learned potential PET-MAD, with every mass set to 25 u, under restraints that keep the channel whole, its back bonds free of anions, the anions apart and the film unpolarised. Then r²SCAN relaxed it for up to about eight steps at one k-point, with the channel's inner planes held, and lined up the two sides by the potentials at their atoms. The insulator's edges are medians over 6 cells of the glass alone, which PET-MAD quenched and r²SCAN relaxed. They are from PBE0 with 1/ε∞ of exact exchange, in one snapshot of PET-MAD's zero-point and 300 K vibrations. The channel's edges are HSE06's at r²SCAN's lattice, with the valence edge raised as spin–orbit coupling raises r²SCAN's. The code is our DFT code, but for the channel's lattice and spin–orbit shift and the glass's ε∞, which are VASP's.", "check_against_measurements": {"summary": "This method failed its check, against internal photoemission from one group on 12 channels and photoemission from seven groups on silicon. Between channels, a change in the insulator's conduction edge over the channel's valence edge was 0.68 eV off (root mean square), where 0.5 was allowed and predicting no change gives 0.70. A change of insulator was 0.69 eV off for electrons, against 0.64, and 0.87 for holes, against 0.92. Without silica, both were about twice as far off as predicting no change. Against internal photoemission, the conduction edges of insulators other than silica lay 0.5 eV too low on silicon, on average, and 0.5 eV too high on germanium. Barriers for holes were 0.7 eV too high on average, and Al₂O₃'s and HfO₂'s on silicon 0.9 to 2.3 eV too high. Nine of the alloy channels weren't compared, SiGe among them. The channel's gap, which the barrier for electrons subtracts, is unchecked, as are the density, the permittivity and the bonds.", "properties": {}}, "caveats": ["The potential feels no long-range field, and it sets where the ions near the interface end up, and so the interface's dipole. Melting eight pairs again in r²SCAN moved their mean barriers by up to 0.7 eV, and the standard errors leave that out.", "A stack has a gap if r²SCAN gives it over 0.3 eV at its one k-point. The others are averaged in, and the mean is unsound if they are the majority.", "By our own rule, a cell is partly crystallised if its cations' strongest Bragg peak is over half a perfect crystal's. Glassy ones have 0.15 to 0.4 of it, and some lie between.", "The hybrid's gaps of these glasses can miss those of real films by about 2 eV either way. Silica's is 9.9 eV against a measured 8.9 (Afanas'ev and Stesmans, 2000)."], "this_stack": {"electron_barrier_ev": 1.652, "hole_barrier_ev": 2.865, "r2scan_gap_at_one_k_point_ev": 1.83}, "mean_of_all_stacks": {"electron_barrier_ev": 1.259, "hole_barrier_ev": 3.256, "percent_with_a_gap": 100.0}, "partly_crystallised": false, "strongest_bragg_peak_of_the_cations": 0.229, "mean_atom_of_the_channel_faces": {"bonds_to_insulator_anions": 2.0, "bonds_to_insulator_cations": 0.125, "bonds_along_the_face": 0.0, "share_with_under_four_bonds": 0.0}, "largest_force_left_ev_angstrom": 0.09, "quench_ps": 13.8, "structure_from_learned_potential": {"lattice_angstrom": [[11.336, 0.0, 0.0], [0.0, 11.336, 0.0], [0.0, 0.0, 33.206]], "sites_fractional": [["Ga", 0.9641, 0.9799, 0.4323], ["Ga", 0.2703, 0.2955, 0.4225], ["Ga", 0.0243, 0.5331, 0.4274], ["Ga", 0.2238, 0.7451, 0.4334], ["Ga", 0.5132, 0.0298, 0.4159], ["Ga", 0.7418, 0.244, 0.426], ["Ga", 0.4813, 0.5018, 0.4346], ["Ga", 0.7545, 0.787, 0.4223], ["As", 0.1224, 0.3916, 0.3828], ["As", 0.3643, 0.137, 0.3823], ["As", 0.1115, 0.8744, 0.3871], ["As", 0.3736, 0.6391, 0.3895], ["As", 0.6262, 0.3897, 0.389], ["As", 0.8854, 0.1332, 0.3863], ["As", 0.6218, 0.8835, 0.3762], ["As", 0.8759, 0.6382, 0.3867], ["Ga", 0.0052, 0.2551, 0.3416], ["Ga", 0.2443, 0.9972, 0.343], ["Ga", 0.0009, 0.7524, 0.3409], ["Ga", 0.2571, 0.5104, 0.3426], ["Ga", 0.5048, 0.2578, 0.3429], ["Ga", 0.7595, 0.0089, 0.3404], ["Ga", 0.4961, 0.7481, 0.3409], ["Ga", 0.7521, 0.5036, 0.3437], ["As", 0.125, 0.125, 0.2987], ["As", 0.375, 0.375, 0.2987], ["As", 0.125, 0.625, 0.2987], ["As", 0.375, 0.875, 0.2987], ["As", 0.625, 0.125, 0.2987], ["As", 0.875, 0.375, 0.2987], ["As", 0.625, 0.625, 0.2987], ["As", 0.875, 0.875, 0.2987], ["Ga", 0.0, 0.0, 0.256], ["Ga", 0.25, 0.25, 0.256], ["Ga", 0.0, 0.5, 0.256], ["Ga", 0.25, 0.75, 0.256], ["Ga", 0.5, 0.0, 0.256], ["Ga", 0.75, 0.25, 0.256], ["Ga", 0.5, 0.5, 0.256], ["Ga", 0.75, 0.75, 0.256], ["As", 0.125, 0.375, 0.2134], ["As", 0.375, 0.125, 0.2134], ["As", 0.125, 0.875, 0.2134], ["As", 0.375, 0.625, 0.2134], ["As", 0.625, 0.375, 0.2134], ["As", 0.875, 0.125, 0.2134], ["As", 0.625, 0.875, 0.2134], ["As", 0.875, 0.625, 0.2134], ["Ga", 0.0, 0.25, 0.1707], ["Ga", 0.25, 0.0, 0.1707], ["Ga", 0.0, 0.75, 0.1707], ["Ga", 0.25, 0.5, 0.1707], ["Ga", 0.5, 0.25, 0.1707], ["Ga", 0.75, 0.0, 0.1707], ["Ga", 0.5, 0.75, 0.1707], ["Ga", 0.75, 0.5, 0.1707], ["As", 0.125, 0.125, 0.128], ["As", 0.375, 0.375, 0.128], ["As", 0.125, 0.625, 0.128], ["As", 0.375, 0.875, 0.128], ["As", 0.625, 0.125, 0.128], ["As", 0.875, 0.375, 0.128], ["As", 0.625, 0.625, 0.128], ["As", 0.875, 0.875, 0.128], ["Ga", 0.0038, 0.9967, 0.0849], ["Ga", 0.2433, 0.2548, 0.0869], ["Ga", 0.001, 0.5057, 0.083], ["Ga", 0.2438, 0.75, 0.0855], ["Ga", 0.5029, 0.001, 0.0877], ["Ga", 0.7527, 0.2451, 0.0871], ["Ga", 0.5038, 0.4991, 0.0868], ["Ga", 0.7537, 0.7454, 0.0833], ["As", 0.1381, 0.3861, 0.0419], ["As", 0.3689, 0.1229, 0.0477], ["As", 0.1194, 0.8663, 0.0395], ["As", 0.3726, 0.6209, 0.0468], ["As", 0.6298, 0.3701, 0.046], ["As", 0.8763, 0.1221, 0.0449], ["As", 0.6335, 0.8872, 0.0456], ["As", 0.8774, 0.6219, 0.0355], ["Ga", 0.9926, 0.2648, 0.0088], ["Ga", 0.2678, 0.9826, 0.0058], ["Ga", 0.983, 0.7649, 0.9886], ["Ga", 0.2987, 0.4773, 0.9979], ["Ga", 0.4844, 0.2553, 0.0092], ["Ga", 0.7798, 0.9803, 0.9996], ["Ga", 0.4905, 0.7662, 0.0141], ["Ga", 0.766, 0.4667, 0.999], ["O", 0.3917, 0.5921, 0.6603], ["O", 0.7536, 0.3763, 0.6939], ["Al", 0.3342, 0.8342, 0.5921], ["O", 0.4738, 0.3735, 0.7088], ["O", 0.5219, 0.7239, 0.7585], ["O", 0.2363, 0.9306, 0.772], ["O", 0.7567, 0.7085, 0.7423], ["O", 0.0839, 0.297, 0.5984], ["Ta", 0.2955, 0.9521, 0.721], ["O", 0.2077, 0.1879, 0.8874], ["O", 0.1475, 0.5567, 0.6111], ["Ta", 0.9079, 0.4384, 0.8094], ["O", 0.3138, 0.3822, 0.8143], ["Ta", 0.2918, 0.2046, 0.5154], ["O", 0.4772, 0.0212, 0.9084], ["Al", 0.4521, 0.5889, 0.6099], ["Ta", 0.1202, 0.1138, 0.9278], ["O", 0.7678, 0.1686, 0.7773], ["Ta", 0.4041, 0.4122, 0.7658], ["O", 0.5801, 0.8235, 0.688], ["O", 0.9719, 0.0935, 0.8291], ["O", 0.2511, 0.3936, 0.7353], ["O", 0.2607, 0.0278, 0.9518], ["Ta", 0.124, 0.5467, 0.9125], ["O", 0.5634, 0.3505, 0.6304], ["O", 0.0472, 0.9625, 0.479], ["Ta", 0.6301, 0.1032, 0.9125], ["Ta", 0.045, 0.5634, 0.518], ["Ta", 0.6528, 0.4609, 0.6574], ["O", 0.8277, 0.9282, 0.6968], ["Ta", 0.3805, 0.9, 0.9262], ["O", 0.8075, 0.9273, 0.4495], ["O", 0.2526, 0.8621, 0.8958], ["Ta", 0.0925, 0.7056, 0.6419], ["O", 0.9202, 0.5544, 0.5546], ["O", 0.0314, 0.8283, 0.6775], ["O", 0.8692, 0.8686, 0.9781], ["O", 0.4217, 0.382, 0.9773], ["O", 0.0774, 0.7327, 0.5265], ["Ta", 0.103, 0.0137, 0.7979], ["Ta", 0.5978, 0.6869, 0.511], ["O", 0.4356, 0.3039, 0.5198], ["O", 0.4972, 0.809, 0.5197], ["O", 0.9569, 0.6984, 0.61], ["O", 0.9077, 0.3512, 0.7577], ["O", 0.7125, 0.0541, 0.9565], ["O", 0.5302, 0.2538, 0.8877], ["O", 0.1425, 0.6031, 0.6874], ["O", 0.2567, 0.3845, 0.6503], ["Ta", 0.9914, 0.9925, 0.6897], ["O", 0.4601, 0.2511, 0.7701], ["O", 0.5801, 0.6661, 0.9831], ["O", 0.129, 0.6281, 0.4573], ["O", 0.3411, 0.8058, 0.7005], ["O", 0.7076, 0.0615, 0.5183], ["O", 0.4009, 0.1736, 0.667], ["O", 0.6927, 0.7352, 0.4701], ["Ta", 0.1947, 0.2968, 0.8407], ["O", 0.6039, 0.5819, 0.6967], ["O", 0.801, 0.4783, 0.6259], ["O", 0.7143, 0.6876, 0.9036], ["O", 0.718, 0.2762, 0.9253], ["Ta", 0.7518, 0.8139, 0.865], ["Ta", 0.8744, 0.343, 0.9163], ["O", 0.1528, 0.1445, 0.5399], ["O", 0.879, 0.3538, 0.9799], ["O", 0.5281, 0.5051, 0.7866], ["O", 0.6419, 0.1184, 0.4378], ["Ta", 0.7687, 0.2092, 0.5293], ["O", 0.0505, 0.9705, 0.9163], ["O", 0.9164, 0.154, 0.7025], ["O", 0.9649, 0.4865, 0.477], ["O", 0.9822, 0.5715, 0.8135], ["O", 0.9735, 0.4835, 0.9236], ["Ta", 0.2686, 0.4971, 0.6915], ["Ta", 0.0784, 0.8176, 0.888], ["O", 0.9114, 0.8032, 0.877], ["O", 0.2088, 0.2429, 0.4698], ["O", 0.9004, 0.1818, 0.5611], ["Ta", 0.127, 0.889, 0.5216], ["O", 0.4243, 0.0479, 0.7297], ["O", 0.2698, 0.8454, 0.4742], ["O", 0.2029, 0.7965, 0.618], ["O", 0.3706, 0.5727, 0.7345], ["O", 0.6591, 0.3122, 0.553], ["O", 0.418, 0.7128, 0.5853], ["O", 0.7798, 0.9204, 0.8175], ["Ta", 0.5552, 0.3516, 0.9301], ["O", 0.3143, 0.2579, 0.5795], ["O", 0.7572, 0.5033, 0.7918], ["O", 0.5249, 0.5606, 0.4854], ["O", 0.3659, 0.0677, 0.503], ["O", 0.6078, 0.5755, 0.6153], ["O", 0.5257, 0.9477, 0.4645], ["O", 0.0496, 0.337, 0.8234], ["Ta", 0.0533, 0.1238, 0.5877], ["O", 0.5379, 0.2005, 0.9603], ["O", 0.009, 0.9966, 0.7525], ["O", 0.651, 0.1792, 0.7117], ["Ta", 0.4933, 0.2057, 0.7158], ["O", 0.8006, 0.2664, 0.4786], ["O", 0.0942, 0.8922, 0.836], ["Ta", 0.4937, 0.3169, 0.5729], ["O", 0.1848, 0.42, 0.8845], ["Ta", 0.7388, 0.7912, 0.6935], ["O", 0.1418, 0.6659, 0.8736], ["O", 0.1594, 0.4595, 0.5377], ["Ta", 0.8093, 0.619, 0.5974], ["O", 0.3953, 0.9526, 0.6196], ["Al", 0.3956, 0.9123, 0.4986], ["Ta", 0.3621, 0.1112, 0.6177], ["O", 0.3863, 0.869, 0.9847], ["Ta", 0.8125, 0.08, 0.8209], ["O", 0.71, 0.6682, 0.5533], ["Ta", 0.5814, 0.6309, 0.929], ["O", 0.285, 0.8981, 0.5456], ["O", 0.8466, 0.3882, 0.8629], ["O", 0.0451, 0.9612, 0.5632], ["O", 0.5022, 0.1555, 0.5871], ["O", 0.6764, 0.9321, 0.8915], ["Ta", 0.2047, 0.4094, 0.5952], ["O", 0.9843, 0.0534, 0.6369], ["O", 0.1945, 0.1504, 0.808], ["O", 0.0966, 0.172, 0.9797], ["O", 0.0567, 0.7238, 0.9407], ["O", 0.9765, 0.2186, 0.9134], ["O", 0.4945, 0.5005, 0.908], ["O", 0.7309, 0.134, 0.8652], ["Al", 0.6765, 0.9996, 0.4712], ["O", 0.1979, 0.0929, 0.6161], ["O", 0.3862, 0.3816, 0.4426], ["Ta", 0.4708, 0.6927, 0.7064], ["O", 0.2269, 0.5494, 0.9559], ["O", 0.7714, 0.717, 0.6454], ["O", 0.6656, 0.7139, 0.8273], ["O", 0.4746, 0.7616, 0.9173], ["O", 0.6793, 0.4821, 0.9501], ["Ta", 0.6513, 0.6253, 0.7808], ["O", 0.1673, 0.0194, 0.6952], ["O", 0.3929, 0.4597, 0.586], ["Ta", 0.8119, 0.2518, 0.7269]]}, "structure_after_r2scan": {"lattice_angstrom": [[11.336, 0.0, 0.0], [0.0, 11.336, 0.0], [0.0, 0.0, 33.206]], "sites_fractional": [["Ga", 0.9646, 0.9724, 0.4299], ["Ga", 0.2689, 0.2894, 0.4231], ["Ga", 0.0279, 0.5265, 0.4233], ["Ga", 0.2301, 0.7431, 0.4303], ["Ga", 0.5137, 0.0208, 0.414], ["Ga", 0.7409, 0.2355, 0.4254], ["Ga", 0.4822, 0.4959, 0.4342], ["Ga", 0.7529, 0.7776, 0.4218], ["As", 0.1251, 0.3841, 0.3811], ["As", 0.3648, 0.1335, 0.3827], ["As", 0.1124, 0.871, 0.3854], ["As", 0.3772, 0.6351, 0.3884], ["As", 0.6257, 0.3842, 0.3895], ["As", 0.8853, 0.1293, 0.3853], ["As", 0.6238, 0.877, 0.3747], ["As", 0.8761, 0.6337, 0.386], ["Ga", 0.0034, 0.2525, 0.3408], ["Ga", 0.2439, 0.9964, 0.3425], ["Ga", 0.9995, 0.7502, 0.3401], ["Ga", 0.2578, 0.5086, 0.3422], ["Ga", 0.5035, 0.2554, 0.3428], ["Ga", 0.7589, 0.0073, 0.3401], ["Ga", 0.4948, 0.7456, 0.3399], ["Ga", 0.7501, 0.5007, 0.3435], ["As", 0.125, 0.125, 0.2987], ["As", 0.375, 0.375, 0.2987], ["As", 0.125, 0.625, 0.2987], ["As", 0.375, 0.875, 0.2987], ["As", 0.625, 0.125, 0.2987], ["As", 0.875, 0.375, 0.2987], ["As", 0.625, 0.625, 0.2987], ["As", 0.875, 0.875, 0.2987], ["Ga", 0.0, 0.0, 0.256], ["Ga", 0.25, 0.25, 0.256], ["Ga", 0.0, 0.5, 0.256], ["Ga", 0.25, 0.75, 0.256], ["Ga", 0.5, 0.0, 0.256], ["Ga", 0.75, 0.25, 0.256], ["Ga", 0.5, 0.5, 0.256], ["Ga", 0.75, 0.75, 0.256], ["As", 0.125, 0.375, 0.2134], ["As", 0.375, 0.125, 0.2134], ["As", 0.125, 0.875, 0.2134], ["As", 0.375, 0.625, 0.2134], ["As", 0.625, 0.375, 0.2134], ["As", 0.875, 0.125, 0.2134], ["As", 0.625, 0.875, 0.2134], ["As", 0.875, 0.625, 0.2134], ["Ga", 0.0, 0.25, 0.1707], ["Ga", 0.25, 0.0, 0.1707], ["Ga", 0.0, 0.75, 0.1707], ["Ga", 0.25, 0.5, 0.1707], ["Ga", 0.5, 0.25, 0.1707], ["Ga", 0.75, 0.0, 0.1707], ["Ga", 0.5, 0.75, 0.1707], ["Ga", 0.75, 0.5, 0.1707], ["As", 0.125, 0.125, 0.128], ["As", 0.375, 0.375, 0.128], ["As", 0.125, 0.625, 0.128], ["As", 0.375, 0.875, 0.128], ["As", 0.625, 0.125, 0.128], ["As", 0.875, 0.375, 0.128], ["As", 0.625, 0.625, 0.128], ["As", 0.875, 0.875, 0.128], ["Ga", 0.0023, 0.997, 0.0845], ["Ga", 0.2433, 0.2537, 0.0865], ["Ga", 0.001, 0.5045, 0.0828], ["Ga", 0.2436, 0.7493, 0.0852], ["Ga", 0.5029, 0.0003, 0.0873], ["Ga", 0.7512, 0.2456, 0.0868], ["Ga", 0.5023, 0.4995, 0.0863], ["Ga", 0.7534, 0.7449, 0.083], ["As", 0.1348, 0.3825, 0.0408], ["As", 0.3667, 0.1193, 0.0467], ["As", 0.116, 0.863, 0.039], ["As", 0.3679, 0.6169, 0.0452], ["As", 0.6261, 0.3682, 0.045], ["As", 0.8707, 0.1192, 0.044], ["As", 0.6316, 0.885, 0.0443], ["As", 0.8735, 0.6172, 0.0346], ["Ga", 0.9871, 0.2612, 0.008], ["Ga", 0.2648, 0.9779, 0.0053], ["Ga", 0.9775, 0.7609, 0.9886], ["Ga", 0.2929, 0.472, 0.9958], ["Ga", 0.482, 0.2516, 0.0082], ["Ga", 0.7751, 0.9778, 0.9975], ["Ga", 0.4889, 0.7612, 0.0135], ["Ga", 0.7623, 0.46, 0.9972], ["O", 0.3784, 0.5713, 0.6568], ["O", 0.7678, 0.3579, 0.6837], ["Al", 0.3412, 0.8094, 0.5865], ["O", 0.4238, 0.3523, 0.7053], ["O", 0.523, 0.6975, 0.7535], ["O", 0.2281, 0.9117, 0.769], ["O", 0.7524, 0.6739, 0.7409], ["O", 0.0888, 0.2671, 0.5887], ["Ta", 0.2929, 0.9306, 0.719], ["O", 0.1998, 0.1746, 0.8864], ["O", 0.1351, 0.5327, 0.6064], ["Ta", 0.8962, 0.4151, 0.8043], ["O", 0.2999, 0.3651, 0.8147], ["Ta", 0.2957, 0.1832, 0.514], ["O", 0.4686, 0.0114, 0.9075], ["Al", 0.4368, 0.5636, 0.6064], ["Ta", 0.1113, 0.1041, 0.9274], ["O", 0.7511, 0.1516, 0.7716], ["Ta", 0.386, 0.3966, 0.7659], ["O", 0.5897, 0.7781, 0.6802], ["O", 0.954, 0.0717, 0.8218], ["O", 0.225, 0.3866, 0.7382], ["O", 0.2515, 0.0179, 0.9508], ["Ta", 0.1092, 0.5367, 0.9107], ["O", 0.5711, 0.3315, 0.6278], ["O", 0.0479, 0.9495, 0.4761], ["Ta", 0.6215, 0.094, 0.9097], ["Ta", 0.075, 0.5574, 0.5106], ["Ta", 0.669, 0.4514, 0.6468], ["O", 0.8343, 0.8784, 0.6884], ["Ta", 0.372, 0.8899, 0.9256], ["O", 0.8093, 0.9188, 0.4468], ["O", 0.2412, 0.8472, 0.8967], ["Ta", 0.0998, 0.6848, 0.6383], ["O", 0.9437, 0.55, 0.5468], ["O", 0.0458, 0.8066, 0.6747], ["O", 0.869, 0.8688, 0.9766], ["O", 0.4164, 0.3757, 0.9758], ["O", 0.1022, 0.7267, 0.5215], ["Ta", 0.0937, 0.9955, 0.7952], ["Ta", 0.6019, 0.6774, 0.5119], ["O", 0.4365, 0.2859, 0.5187], ["O", 0.5088, 0.8053, 0.5198], ["O", 0.96, 0.6965, 0.6075], ["O", 0.9019, 0.3261, 0.7528], ["O", 0.7083, 0.0462, 0.9528], ["O", 0.5206, 0.2446, 0.8864], ["O", 0.1399, 0.5794, 0.6832], ["O", 0.2354, 0.3605, 0.648], ["Ta", 0.9884, 0.9646, 0.6872], ["O", 0.4529, 0.2412, 0.7682], ["O", 0.5765, 0.6607, 0.9819], ["O", 0.1384, 0.6201, 0.4527], ["O", 0.3487, 0.7871, 0.6986], ["O", 0.7074, 0.046, 0.5162], ["O", 0.3957, 0.1485, 0.6627], ["O", 0.6965, 0.7229, 0.4703], ["Ta", 0.1795, 0.2794, 0.8398], ["O", 0.5957, 0.5438, 0.692], ["O", 0.8006, 0.4468, 0.6064], ["O", 0.7059, 0.6801, 0.9023], ["O", 0.7105, 0.2667, 0.9217], ["Ta", 0.7409, 0.8029, 0.8622], ["Ta", 0.8657, 0.3344, 0.9141], ["O", 0.1635, 0.0897, 0.5351], ["O", 0.8721, 0.3453, 0.9778], ["O", 0.5113, 0.4871, 0.7872], ["O", 0.6416, 0.109, 0.4361], ["Ta", 0.7717, 0.1909, 0.528], ["O", 0.0397, 0.9627, 0.9146], ["O", 0.8983, 0.1213, 0.6985], ["O", 0.984, 0.4742, 0.4735], ["O", 0.9681, 0.5493, 0.8045], ["O", 0.9574, 0.4804, 0.9223], ["Ta", 0.2602, 0.4677, 0.6907], ["Ta", 0.0683, 0.8081, 0.8876], ["O", 0.9008, 0.7996, 0.8736], ["O", 0.2094, 0.2302, 0.4701], ["O", 0.9054, 0.1542, 0.558], ["Ta", 0.1356, 0.8904, 0.5191], ["O", 0.4154, 0.0353, 0.7286], ["O", 0.2789, 0.8428, 0.4701], ["O", 0.2129, 0.7705, 0.6139], ["O", 0.3643, 0.552, 0.7319], ["O", 0.6568, 0.2895, 0.5513], ["O", 0.4102, 0.68, 0.5762], ["O", 0.7557, 0.9061, 0.8132], ["Ta", 0.5481, 0.3436, 0.9284], ["O", 0.3136, 0.2276, 0.5767], ["O", 0.7403, 0.4676, 0.7869], ["O", 0.5269, 0.5558, 0.4846], ["O", 0.3794, 0.0568, 0.4976], ["O", 0.5883, 0.5526, 0.61], ["O", 0.5315, 0.9306, 0.4608], ["O", 0.036, 0.3137, 0.8199], ["Ta", 0.0531, 0.0917, 0.5846], ["O", 0.5334, 0.1939, 0.9593], ["O", 0.0047, 0.9718, 0.7476], ["O", 0.6343, 0.183, 0.707], ["Ta", 0.4757, 0.1924, 0.7133], ["O", 0.8027, 0.2513, 0.4778], ["O", 0.0903, 0.8803, 0.8348], ["Ta", 0.4948, 0.2918, 0.5723], ["O", 0.1611, 0.4069, 0.8817], ["Ta", 0.7451, 0.7395, 0.6896], ["O", 0.1216, 0.6542, 0.8708], ["O", 0.1781, 0.4478, 0.5332], ["Ta", 0.8372, 0.5965, 0.5877], ["O", 0.4039, 0.9224, 0.6165], ["Al", 0.4047, 0.901, 0.496], ["Ta", 0.3626, 0.0795, 0.6141], ["O", 0.3828, 0.8635, 0.9838], ["Ta", 0.7931, 0.065, 0.8159], ["O", 0.7217, 0.6604, 0.5531], ["Ta", 0.5741, 0.6228, 0.9281], ["O", 0.2972, 0.8877, 0.5426], ["O", 0.8421, 0.377, 0.86], ["O", 0.0358, 0.9322, 0.5618], ["O", 0.5033, 0.1301, 0.5844], ["O", 0.6656, 0.9218, 0.8883], ["Ta", 0.2021, 0.3871, 0.5915], ["O", 0.9859, 0.0329, 0.6344], ["O", 0.1826, 0.1317, 0.8067], ["O", 0.0881, 0.1669, 0.9783], ["O", 0.0463, 0.7173, 0.9394], ["O", 0.9697, 0.2114, 0.9113], ["O", 0.4877, 0.4924, 0.9068], ["O", 0.7171, 0.1228, 0.8612], ["Al", 0.6784, 0.9883, 0.4687], ["O", 0.1992, 0.0616, 0.6127], ["O", 0.3727, 0.3895, 0.4431], ["Ta", 0.4691, 0.661, 0.7016], ["O", 0.2165, 0.536, 0.953], ["O", 0.7822, 0.6321, 0.6485], ["O", 0.662, 0.6893, 0.8257], ["O", 0.4655, 0.7518, 0.9165], ["O", 0.6738, 0.4724, 0.9483], ["Ta", 0.6414, 0.5994, 0.7801], ["O", 0.1664, 0.9971, 0.6923], ["O", 0.3823, 0.4292, 0.5857], ["Ta", 0.8034, 0.2339, 0.7205]]}, "definitions": "The barrier for holes is the channel's valence edge less the insulator's, and that for electrons is the insulator's conduction edge less the channel's. By our own rule, the glass's valence edge passes over one filled level for every 20 anions, which in oxides usually puts it 0.2 to 0.7 eV under the highest, and with nitrogen can put it further. Its conduction edge passes over up to as many empty levels that are spread over fewer than ten atoms.", "run_times": ["r²SCAN and HSE06 on the channel's crystal in our DFT code (8 atoms): 46 s on 16 vCPUs (Intel Xeon).", "melt, quench and vibrations of the glass with PET-MAD, 6 runs (102 atoms): 797 to 1,451 s each on 4 vCPUs (AMD EPYC, Intel Xeon).", "r²SCAN relaxation of the glass in our DFT code, 6 runs (102 atoms): 92 to 294 s each on 16 vCPUs (AMD EPYC).", "levels of the glass in our DFT code, once with HSE06 and twice with dielectric-dependent PBE0, 6 runs (102 atoms): 207 to 438 s each on 16 vCPUs (AMD EPYC, Intel Xeon).", "melt and quench of the insulator on the channel with PET-MAD, 10 runs (229 atoms): 661 to 1,435 s each on 16 vCPUs (AMD EPYC, Intel Xeon).", "r²SCAN relaxation of the stack in our DFT code, 10 runs (229 atoms): 190 to 694 s each on 16 vCPUs (AMD EPYC, Intel Xeon)."]}